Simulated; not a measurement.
{"step": "Al(CH3)2* + NiCl2* → Al(CH3)2Cl* + NiCl*", "face": "NiAl(100)", "about": "Part of a network of reactions for the thermal atomic layer deposition of NiAl on itself. The slab was cut from the crystal at rev-vdW-DF2's lattice (a = 2.881 Å), and is 8.6 Å thick, with its lowest 57% of atoms held and Al outermost. In rev-vdW-DF2 its surface energy is 26% above that of the lowest face that was tried, (110), at chemical potentials midway between those of the film's equilibria with its two neighbouring solids. In rev-vdW-DF2's tests of this slab with Cl, CO and an adatom, a finer k-mesh than the energies' moved an energy of adsorption by up to 0.02 eV (1.4%), a wider cell (where the site was the same) by 0.007 eV (0.4%), and more held layers by 0.03 eV (1.9%), where the percentages are of those energies' mean size.", "method": "Plane-wave PAW DFT in our DFT code. rev-vdW-DF2 made the structures and vibrations, from starts that learned potentials proposed, and r²SCAN+rVV10, optB88-vdW and RPBE are single points on those structures. optB88-vdW is close kin to rev-vdW-DF2, so their agreement shows little, and RPBE has no dispersion, so it binds large fragments too weakly. A star marks what is adsorbed. Each fragment is alone in its cell on a clean face, where a film that grows is crowded and rough. Energies are electronic, with no zero-point energy unless they say so. The slab is Al48Ni36, with its lowest 48 atoms held, in a cell of 1.00 nm² by 27.5 Å, with a dipole correction. Its k-mesh is 2×2 shifted for structures and 3×3 shifted for energies, which are extrapolated from a Gaussian smearing of 0.2 eV. Each energy had a search for lower electronic states. rev-vdW-DF2's also tested for a magnet, and the other methods have spin only where it found one. Wavenumbers are with the slab held still, so by the reduced mass the stretch of a bond to one of its atoms is too low, by up to about half where that atom is much the lighter. Reactants and products are each at their lowest found, and apart, from runs that aren't among those timed here. For a metal complex that any cycle doses, a whole silane, H2, O2, O3 and N2O, that is only among the forms in which it lands from the gas. Atoms count as bonded within 1.22 times the sum of their covalent radii plus 0.1 Å, and hollows of different stacking aren't told apart.", "search": "The learned potential PET-MAD began 18 scans and 40 guesses with the bonds half made, and refined the lowest, which it also tried at 24 other places. Another learned potential climbed from 32 copies of the lowest tops. DFT tried 2 of the lowest paths, and a lower one may exist. Moves between sites and conformers are taken to be faster than the step. One calculator jumped between all these structures, which is the likely cause of any warning on its trajectory's energy.", "known_errors": ["Against 15 barriers of small molecules on Ru, Rh, Ir and NiAl, derived from measurements (three are those of functionals that match molecular beams, one of them RPBE), the mean absolute error was 0.41 eV (46% of the mean size) in rev-vdW-DF2, 0.50 (55%) in r²SCAN+rVV10, 0.35 (39%) in optB88-vdW and 0.16 (18%) in RPBE. On average rev-vdW-DF2 put the 7 from the gas 0.56 eV (77%) too low, the 5 splittings on the surface 0.29 eV (31%) too low and the 3 recombinations 0.28 eV (22%) too high. In rev-vdW-DF2, 29 differences between them of over 0.2 eV (0.87 on average) were 58% off, and 86% had the right sign. So rev-vdW-DF2 missed our pass mark (0.2 eV and 25%, with differences under 50% off and 85% right in sign). RPBE met it. Trends between faces are barely tested. No measured case had a halogen, a precursor or a large ligand, or was on Mo or a silicide.", "In all 26 whole reactions that were checked against tabulated enthalpies (of metal halides, carbonyls and RuO₄), all four methods put the way from the gaseous precursor to the film too far uphill, by a mean 1.6 to 1.9 eV a molecule (47% to 57% of the mean size). Their spread doesn't show this error, and how it's shared among the steps is unknown.", "A random 162 steps were searched again on PET-MAD alone, about three times as hard and from another seed. In rev-vdW-DF2 its top was over 0.1 eV lower (about 14% of a typical barrier) in 24, and that much higher in 11. Only 10 of the lower ones were converged saddles that lead to the products, and those were at most 0.5 eV lower.", "As a test of the program alone, VASP made r²SCAN+rVV10 single points on the same structures for 1099 steps of smaller fragments without spin. Its barriers differed from our DFT code's by a mean 0.004 eV (0.6% of their mean size), and by at most 0.03."], "outcome": "The top is a saddle that was converged on DFT's forces, with a negative curvature along its mode. DFT relaxations from its two sides gave the structures before and after it. Those could stop at 0.05 eV/Å, so either may be a shelf and no true minimum.", "top_above_the_reactants_eV": {"rev-vdW-DF2": 0.43, "r²SCAN+rVV10": 0.53, "optB88-vdW": 0.4, "RPBE": 0.55, "range": "0.15 eV, 31% of their mean size (0.13 eV without RPBE)"}, "reaction_energy_eV": {"rev-vdW-DF2": 0.03, "r²SCAN+rVV10": 0.15, "optB88-vdW": -0.03, "RPBE": 0.06, "range": "0.18 eV, of values near zero (0.18 eV without RPBE)", "signs": "too near zero to tell"}, "rates": {"about": "By transition-state theory, at kT/h over the highest in free energy of the top and the two sides, with no tunnelling, diffusion or count of equivalent paths. Where two fragments meet, a constant is per site, and is to be multiplied by both coverages. The adsorbate's atoms vibrate harmonically on a rigid slab, with imaginary modes and those under 50 cm⁻¹ raised to that, which understates the entropy of what is loosely bound.", "°C": [200, 300, 400], "forward": {"rev-vdW-DF2_zero_point_change_to_the_top_eV": -0.01, "rev-vdW-DF2_prefactor_over_the_top_at_300_°C_per_s": "2.9e+12", "log10_rate_constant_per_s": {"rev-vdW-DF2": [7.9, 8.7, 9.3], "r²SCAN+rVV10": [6.8, 7.8, 8.5], "optB88-vdW": [8.2, 9.0, 9.5], "RPBE": [6.6, 7.7, 8.4], "range": [1.6, 1.3, 1.1], "range_without_RPBE": [1.4, 1.2, 1.0]}}, "backward": {"rev-vdW-DF2_zero_point_change_to_the_top_eV": -0.01, "rev-vdW-DF2_prefactor_over_the_top_at_300_°C_per_s": "3.9e+12", "log10_rate_constant_per_s": {"rev-vdW-DF2": [8.4, 9.1, 9.7], "r²SCAN+rVV10": [8.5, 9.3, 9.8], "optB88-vdW": [8.1, 8.9, 9.4], "RPBE": [7.4, 8.4, 9.0], "range": [1.1, 0.9, 0.8], "range_without_RPBE": [0.4, 0.4, 0.4]}}}, "in_rev-vdW-DF2": {"apart": {"Al(CH3)2*": "Al to 4 Al; C to 1 Al", "NiCl2*": "Ni to 4 Al and 1 Ni; Cl to 1 Al (×2)", "Al(CH3)2Cl*": "Al to 2 Al; C to 1 Al; Cl to 1 Al", "NiCl*": "Ni to 4 Al and 1 Ni; Cl to 1 Al"}, "along_the_path": {"before": {"eV_against_the_top_on_the_structures_mesh": -0.32, "parting_Ni10–Cl11_Å": 2.36, "forming_Al1–Cl11_Å": 4.89, "bonded": "Al to 4 Al; C to 1 Al; Ni to 4 Al and 1 Ni; Cl to 1 Al (×2)"}, "top": {"eV_against_the_top_on_the_structures_mesh": 0.0, "parting_Ni10–Cl11_Å": 3.26, "forming_Al1–Cl11_Å": 4.01, "bonded": "Al to 4 Al; C to 1 Al; Ni to 4 Al and 1 Ni; Cl to 2 Al; Cl to 1 Al"}, "after": {"eV_against_the_top_on_the_structures_mesh": -0.43, "parting_Ni10–Cl11_Å": 4.68, "forming_Al1–Cl11_Å": 2.46, "bonded": "Al to 2 Al; C to 1 Al; Ni to 4 Al and 1 Ni; Cl to 1 Al (×2)"}}, "at_the_top": {"bonds_to_the_slab_Å": {"Al1–Al(s)": [2.61, 2.71, 2.85, 3.03], "C6–Al(s)": [2.13], "Ni10–Al(s)": [2.35, 2.37, 2.42, 2.47], "Ni10–Ni(s)": [2.72], "Cl11–Al(s)": [2.31, 2.74], "Cl12–Al(s)": [2.33]}, "own_bonds_Å": {"Al1–C2": 1.97, "Al1–C6": 2.26, "Ni10–Cl12": 2.27}, "bader_charge_e": "not given, as its basins were doubtful", "work_function_eV": {"clean": 4.22, "with_it": 4.48}, "d_band_centre_of_the_bonded_atoms_when_clean_eV": -1.98, "largest_move_of_a_slab_atom_Å": 0.18, "wavenumbers_cm-1": "58i 64 71 95 97 105 122 124 126 140 145 156 163 180 210 228 264 284 380 493 616 624 647 660 1166 1194 1372 1377 1392 1401 2881 2929 2938 2995 3007 3012", "structure_Å": "Al1 0.00 0.00 1.98; C2 0.55 -0.03 3.87; H3 1.50 0.51 3.99; H4 -0.20 0.44 4.53; H5 0.71 -1.06 4.22; C6 -2.08 -0.86 2.24; H7 -1.55 -1.60 2.87; H8 -3.05 -1.36 2.06; H9 -2.35 0.02 2.85; Ni10 4.84 -3.55 1.28; Cl11 1.68 -3.64 2.07; Cl12 4.55 -1.58 2.37; Al(s) -2.03 -0.72 0.12; Al(s) 0.44 -2.28 0.04; Al(s) 1.84 0.02 -0.01; Al(s) -0.47 1.71 0.07; Ni(s) 4.73 -3.53 -1.44; Al(s) 4.35 -1.52 0.04; Al(s) 6.76 -3.26 -0.05; Al(s) 2.75 -3.97 0.04; Al(s) 5.15 -5.55 0.05"}}, "notes": ["Past the top further bonds part, to give Al(CH3)Cl* + NiCl* + CH3*, so the path doesn't end at the equation's products, and any backward rate follows only from detailed balance."], "run_times": ["a search for a fragment's poses with the learned potential PET-MAD (93 atoms): 665 s on 16 vCPUs (Intel Xeon).", "a search for a step's saddles with the learned potential PET-MAD (96 atoms): 2,313 s on 16 vCPUs (Intel Xeon).", "rev-vdW-DF2 search for a saddle and its ends in our DFT code, with the learned potential PET-MAD choosing the steps (96 atoms): 2,083 s on 16 vCPUs (AMD EPYC).", "rev-vdW-DF2 relaxation of a slab in our DFT code (84 atoms): 53 s on 16 vCPUs (Intel Xeon).", "rev-vdW-DF2 single point on a slab in our DFT code, with a search for lower electronic states, 3 runs (84 to 96 atoms): 37 to 555 s each on 16 vCPUs (AMD EPYC, Intel Xeon).", "r²SCAN+rVV10 single point on a slab in our DFT code, with a search for lower electronic states, 2 runs (84 to 96 atoms): 130 to 278 s each on 16 vCPUs (AMD EPYC, Intel Xeon).", "optB88-vdW single point on a slab in our DFT code, with a search for lower electronic states, 2 runs (84 to 96 atoms): 73 to 183 s each on 16 vCPUs (Intel Xeon).", "RPBE single point on a slab in our DFT code, with a search for lower electronic states, 2 runs (84 to 96 atoms): 44 to 56 s each on 16 vCPUs (AMD EPYC, Intel Xeon).", "searches for saddles and their ends with a learned potential, and not DFT (96 atoms): 44 s on one shared H100.", "rev-vdW-DF2 force constants of an adsorbate by finite differences in our DFT code, 2 runs (96 atoms): 692 to 935 s each on 16 vCPUs (AMD EPYC, Intel Xeon)."]}